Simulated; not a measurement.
{"formula": "Cu4Al", "space_group": "I4/m", "property": "plasma frequency and Fermi velocity", "method": {"name": "r²SCAN", "program": "The DFT code and BoltzTraP2 26.3.1", "known_error": "In our tests on 28 metals, its plasma frequencies missed the measured ones by 13% in the median and were mostly too high, most of all in the magnets Fe and FeSn, at 1.7 and 2.6 times the measured."}, "notes": ["BoltzTraP2 interpolated the bands from 537 irreducible k-points. The sums over the Fermi surface are at 300 K, without spin–orbit coupling. The plasma frequency is Drude's, unscreened. All electrons are taken to have one mean free path λ, which isn't calculated. Correlations that make electrons heavier are left out."], "structure": {"cell": {"a": 5.761, "c": 3.595}, "sites": [["Cu", "8h", 0.1979, 0.3988, 0], ["Al", "2a", 0, 0, 0]], "relaxed_in": "r²SCAN", "starting_structure": "a calculated one from the Alexandria database"}, "values": {"plasma_frequency_eV": 8.55, "rms_fermi_velocity_1e5_m_per_s": 11.0, "resistivity_times_mean_free_path_1e-16_ohm_m2": 7.67, "lowest_plasma_frequency_eV": 8.54, "highest_plasma_frequency_eV": 8.56, "resistivity_times_mean_free_path_along_best_axis_1e-16_ohm_m2": 7.67, "resistivity_times_mean_free_path_along_worst_axis_1e-16_ohm_m2": 7.67}, "ground_state": {"method": "r²SCAN", "program": "dft", "energy_above_hull_meV_per_atom": 6, "magnetic_order": "none"}, "notes_on_the_results": {"notes": ["The plasma frequency is 8.56 eV in the ab plane and 8.54 along c, with a root mean square of 8.55. On their own k-mesh, these sums have 0.27 states per eV and atom at the Fermi level.", "The remaining notes are on the crystal's structure and ground state.", "The crystal's relaxation began in space group C2/m with 5 atoms in the primitive cell, and ended within 0.03 Å of the higher symmetry of space group I4/m."]}, "run_times": {"this_property": ["r²SCAN single point with band energies, 3 runs (5 atoms, 768 k-points): from 13 s (bands at 168 k-points) to 39 s (bands at 320 k-points) on 4 vCPUs (Intel Xeon), summing to 81 s.", "BoltzTraP2, band interpolation and Boltzmann transport, 2 runs (5 atoms, 4 bands): 11 s (168 irreducible k-points) and 12 s (537 irreducible k-points) on 4 vCPUs (AMD EPYC).", "Together these used 6.9 vCPU-minutes."]}}